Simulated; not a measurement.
{"what": "One Ar atom of 50 eV hits a rearranged form of amorphous Si₃N₄ with NH₂ and NH, at 75° from the normal, as an ion from a plasma would", "aimed_at": "point 1 of an evenly scattered sequence, travelling at 198° from the x axis", "series": "Other records change one of the energy, the projectile, the angle, the aim and the surface.", "method": "Born–Oppenheimer dynamics on r²SCAN forces from plane-wave PAW DFT in VASP, at a cutoff of 400 eV, with the PAW files Si_GW, N_GW_new, H_GW and Ar_GW, the Γ point, Gaussian smearing of 0.08 eV and no dipole correction. Our script moved the atoms by velocity Verlet, with a varying time step. The slab was relaxed in r²SCAN, to forces of 0.04 eV/Å, and starts at rest, with no thermal or zero-point motion. The Ar arrives as a neutral atom with 50 eV far from the surface, and stands for an ion that has been neutralised on its way in. The atoms at the slab's back are on weak springs, with friction and a mass of at least 16 daltons, so that they take up the shock as a deep solid would. Atoms over 6.1 Å to the side of the first contact have a weaker friction, which takes up what would have spread sideways, unless the projectile has touched them or they're off their sites. Spin-polarised states are tried as atoms come loose. They're also tried every 70 steps while a bond is broken. From 135 fs on, up to 32 more trials come every four steps while a recoil of B, C, N, O, S, Se, Mo or W that has been torn from its bonds has no moment, or has come back with a high spin (when a lower one is tried), and up to 20 of them every ten steps while a bond is broken and there's no spin. A torn recoil counts as loose. If a trial's state is lower, and the atom or group that gains the moment is loose, that gets the difference back as motion, having been pulled back by too high a state. Otherwise the difference is lost. Whatever comes clear of the slab is taken out of the cell, and its energy is corrected for the rest of its way by calculating it and the slab apart. The run ends 60 fs after the last atom had 1 eV or was on its way out, or at a limit of time or steps. It goes on for up to 510 fs after the hardest collision while a halogen, or a projectile heavier than He, is driven in and most of the energy is potential, since it may then rebound. If a bond has changed, an atom other than H is over 2 Å from its place, or the slab has gained or lost an atom, it's then relaxed with its back held, which is a sudden quench. Any fall to another spin state that VASP made by itself, between trials, counts in the total's error.", "surface": "The slab was cut from a glass that learned NEP potentials quenched from the melt, and that r²SCAN+rVV10 relaxed to zero stress. Its lower part is held, and the cut bonds there are capped with H. The learned PET-MAD-S 1.6 annealed both the glass and the slab's top, and r²SCAN+rVV10 then chose among several forms. This is one patch of 1.2 nm² of one glass, whose sites differ from each other and from other patches'. Its top has tetrahedra that share an edge, which may be unusually reactive. All that, and any count in its name, describes the surface as it was first made. A further search with nothing added, on learned potentials and then in DFT, found a rearranged form, which is the start here. Its energy against the first, in eV a cell, is -0.89 in r²SCAN+rVV10, -1.07 in RPBE and -0.80 in rev-vdW-DF2. Back bonds broken: 3 Si–N. New ones: 2 Si–N. It has 2 more NH and 1 fewer NH₂. Pairs of tetrahedra that share an edge, which may be unusually reactive: 6, against 5 at first. A real surface needn't have this form. For this impact it was repeated sideways, to 2 times the area. The cell is Si₆₂N₉₂H₅₆, over 233 Å², and 10.2 Å thick. Here only 54 atoms count as its back, and the rest are free.", "known_errors": "This is one trajectory, and no yield or mean. The first collision changes smoothly with the aim and the energy, but what leaves and what damage stays can change wholly with a shift of a few tenths of an Å, as a real surface's vibrations would bring. The surface is undamaged, where one under a plasma is soon disordered. The electrons stay in their ground state, so an ion's neutralisation energy and any heating of the electrons are left out. Along the part of its path that lies no more than 1 Å outside the slab, Lindhard and Scharff's formula puts the projectile's loss to them at 8.5 eV (17% of its energy), which is only a rough guide for so slow an atom, and ignores the slab's gap, which should lessen it. The usual cells' sizes and frictions were tested with the learned potential NEP89 and a ZBL repulsion, on 780 impacts of Ar at 25 to 75 eV on 13 surfaces, against cells of about 800 to 1,500 atoms, which for the amorphous ones were wider but no deeper. The projectile's fate was the same in 97%, and the energy that it kept differed by a mean 0.4% of the impact's. Where either cell lost an atom off its top, both lost as many in about 70%. The counts of broken bonds differed by 28% of their mean. This sort of impact hasn't been checked against measurements.", "doubts": ["Some of these results are doubtful; see the notes after them."], "depths": "Depths count down from the host's top, which is the highest atom of its own elements in the slab at rest, outside any loose molecule, and are negative above that. Bonds are judged by distance.", "first_atoms_near_the_line_of_flight_in_r²SCAN": [{"atom": "H", "depth_Å": 0.24, "off_the_line_by_Å": 1.92, "bonded_to": "1 N", "its_shortest_bond_Å": 1.02, "Bader_charge_e": 0.48}, {"atom": "H", "depth_Å": 1.13, "off_the_line_by_Å": 1.69, "bonded_to": "1 N", "its_shortest_bond_Å": 1.02, "Bader_charge_e": 0.49}, {"atom": "H", "depth_Å": 1.36, "off_the_line_by_Å": 1.64, "bonded_to": "1 N", "its_shortest_bond_Å": 1.02, "Bader_charge_e": 0.49}, {"atom": "N", "depth_Å": 2.03, "off_the_line_by_Å": 1.34, "bonded_to": "3 Si", "its_shortest_bond_Å": 1.73, "Bader_charge_e": -2.31}], "outcome_in_r²SCAN": "The Ar is reflected, and keeps 7.25 eV (14.5% of its energy). Knocked off the top: NH₂ and NH₂. Once relaxed, atoms of the slab that have moved by over 1 Å: 2 H (the deepest began 1.4 Å beneath the host's top), of which 2 took a like atom's place (2 with no change of bonds, as when a group turns). The furthest move is 1.71 Å. Bonds between its remaining atoms that are broken: none. New ones: none.", "the_trajectory_in_r²SCAN": {"fs": 317, "steps": 400, "the_projectile's_greatest_depth_Å": 0.48, "its_closest_approaches_Å": {"H": 1.61, "N": 1.6, "Si": 1.78}, "falls_to_a_lower_electronic_state": ["0.05 eV at 118 fs, of which 0.05 went back into motion"], "what_came_clear": [{"what": "NH₂", "through": "the top", "clear_after_fs": 169, "from_depths_Å": [0.5, -0.2, 0.2], "kinetic_energy_far_away_eV": 16.67, "degrees_from_the_normal": 70, "cost_of_the_rest_of_its_way_when_taken_out_eV": 0.05, "kinetic_energy_of_spinning_and_vibrating_then_eV": 0.46}, {"what": "Ar", "through": "the top", "clear_after_fs": 184, "kinetic_energy_far_away_eV": 7.25, "degrees_from_the_normal": 55, "turned_by_degrees": 60, "cost_of_the_rest_of_its_way_when_taken_out_eV": 0.01}, {"what": "NH₂", "through": "the top", "clear_after_fs": 280, "from_depths_Å": [0.0, 0.0, -0.7], "kinetic_energy_far_away_eV": 1.33, "degrees_from_the_normal": 24, "cost_of_the_rest_of_its_way_when_taken_out_eV": 0.14, "kinetic_energy_of_spinning_and_vibrating_then_eV": 0.08}], "greatest_kinetic_energy_of_one_of_the_slab's_atoms_eV": {"Si": {"in_the_trajectory": 1.16, "from_a_head-on_collision_of_two_free_atoms": 48.48}, "N": {"in_the_trajectory": 17.21, "from_a_head-on_collision_of_two_free_atoms": 38.44}, "H": {"in_the_trajectory": 4.06, "from_a_head-on_collision_of_two_free_atoms": 4.8}}, "where_the_energy_is_at_the_end_eV": {"the_motion_of_all_that_left": 25.79, "the_motion_of_all_that_stayed": 3.94, "potential_energy": 14.36, "taken_up_by_friction": 5.93, "lost_in_changes_of_electronic_state": 0.0, "lost_by_the_total's_error": -0.03}, "some_steps": {"columns": ["fs", "the projectile's depth, Å", "its kinetic energy, eV", "its nearest atom, Å", "the slab's kinetic energy, eV", "the potential energy, eV"], "rows": [[0.8, -1.9, 50.01, "H 3.01", 0.0, -0.01], [5.0, -1.73, 50.0, "H 2.67", 0.0, 0.0], [9.2, -1.56, 49.94, "H 2.45", 0.0, 0.05], [13.4, -1.4, 49.8, "H 2.40", 0.01, 0.17], [17.6, -1.23, 49.63, "H 2.18", 0.01, 0.33], [21.8, -1.07, 49.48, "H 2.00", 0.02, 0.44], [26.0, -0.92, 49.46, "H 2.03", 0.04, 0.44], [30.2, -0.77, 49.33, "H 1.95", 0.06, 0.54], [55.6, -0.1, 49.01, "H 2.86", 0.48, 0.35], [81.3, 0.43, 35.67, "H 1.61", 2.73, 11.4], [83.0, 0.45, 29.89, "N 1.63", 5.58, 14.34], [115.6, -0.07, 15.36, "N 2.42", 22.62, 11.24], [174.0, -1.96, 7.27, "Si 3.80", 6.54, 17.31], [214.9, null, null, null, 6.22, 16.62], [295.7, null, null, null, 4.04, 14.85]]}}, "the_hardest_collision": {"about": "The step with the greatest force on the projectile, before anything had left. Its potential energy counts from the slab at rest and the projectile far away, and is a single point in each method on r²SCAN's structures.", "fs": 83.0, "depth_Å": 0.45, "nearest_atom": "N", "distance_Å": 1.63, "r²SCAN_force_eV_per_Å": 30.3, "the_projectile's_kinetic_energy_eV": 29.89, "potential_energy_eV": {"r²SCAN": 14.34, "r²SCAN+rVV10": 14.16, "PBEsol": 13.4, "RPBE": 14.68}, "the_methods'_spread": "1.28 eV, which is 3% of the impact's energy", "potential_energy_in_tests_eV": {"r²SCAN with more k-points": 14.33}}, "afterwards": {"about": "The slab was relaxed in r²SCAN to forces of 0.04 eV/Å, which can leave a few tenths of an eV of strain. The lasting energy is that of this slab, and of each atom or group that was taken out, relaxed and at rest, over the untouched slab's and the free projectile's. The other methods' are single points on r²SCAN's structures. Each atom's places are those of its periodic image that began nearest the first contact, which needn't be the one that was pushed.", "lasting_energy_eV (negative is downhill)": {"r²SCAN": 10.18, "r²SCAN+rVV10": 10.38, "PBEsol": 10.42, "RPBE": 9.1}, "methods_on_its_sign": "they agree", "starting_places_with_no_like_atom_within_1_Å": "2 N and 4 H", "the_furthest_moves_of_over_1_Å": ["H from 2.00 -3.48 -1.36 to 3.33 -2.44 -1.12", "H from 3.26 -2.44 -1.13 to 2.09 -3.53 -1.31"]}, "starting_structure": {"about": "36 atoms at and beneath the first contact, relaxed in r²SCAN. All places are in Cartesian Å, with x and y from the aim, and z from the host's top. The line of flight crosses x = y = 0 at z = 2.73.", "cell": [[-10.136, 10.854, 0.0], [-11.321, -10.854, 0.0], [0.0, 0.0, 24.2]], "r²SCAN_gap_on_these_k-points_eV": 4.22, "atoms": ["H -4.82 -4.78 0.19", "H -7.95 -6.02 0.02", "N -8.67 -6.74 0.00", "H -5.47 -3.31 -0.24", "N -5.39 -4.29 -0.50", "H -4.94 1.88 -0.78", "H -4.10 -1.17 -0.88", "H -7.47 -2.44 -1.13", "H -5.41 -0.27 -1.33", "H -8.73 -3.48 -1.36", "N -4.95 -1.18 -1.43", "N -8.14 -2.79 -1.81", "N -3.90 -6.05 -2.03", "H -10.09 -5.15 -2.11", "Si -4.92 -4.61 -2.12", "H -8.49 -0.89 -2.41", "N -9.51 -5.89 -2.50", "N -3.98 -3.28 -2.81", "Si -8.95 1.47 -2.84", "Si -6.14 2.42 -2.88", "N -8.26 -0.06 -2.98", "Si -4.75 -1.75 -3.06", "H -11.65 -2.07 -3.08", "N -6.36 -4.68 -3.15", "Si -7.40 -3.29 -3.30", "N -5.76 0.96 -3.67", "N -6.37 -1.90 -3.72", "Si -6.90 -0.27 -4.04", "N -3.81 -0.68 -4.13", "Si -9.14 -5.59 -4.17", "N -8.77 -3.86 -4.32", "Si -6.36 -5.83 -4.47", "N -9.56 -1.24 -5.55", "N -7.10 0.04 -5.71", "Si -9.31 -2.96 -5.74", "N -7.79 -2.65 -6.63"]}, "notes_on_the_results": {"doubts": ["The run reached its limit of steps at 317 fs, so more might yet have happened."]}, "run_times": ["r²SCAN relaxation in VASP (210 atoms): 3,428 s on 32 vCPUs (Intel Xeon).", "single points of a free atom or molecule in VASP, in several spin states (r²SCAN), 3 runs (1 to 3 atoms): 32 to 54 s each on 16 vCPUs (AMD EPYC, Intel Xeon).", "a leg of a r²SCAN trajectory in VASP, 18 runs (211 atoms): 4,169 to 11,035 s each on 32 vCPUs (AMD EPYC).", "single points in VASP (r²SCAN, r²SCAN+rVV10, PBEsol, RPBE), 3 runs (204 to 211 atoms): 415 to 707 s each on 32 vCPUs (AMD EPYC, Intel Xeon).", "single points of a free atom or molecule in VASP, in several spin states (r²SCAN, r²SCAN+rVV10, PBEsol, RPBE), 3 runs (1 to 3 atoms): 54 to 82 s each on 16 vCPUs (AMD EPYC, Intel Xeon).", "r²SCAN relaxation in VASP, after an impact (204 atoms): 4,090 s on 32 vCPUs (Intel Xeon).", "r²SCAN relaxation in VASP, after an impact, 2 runs (3 atoms): 91 to 118 s each on 4 vCPUs (AMD EPYC).", "r²SCAN single point in VASP, with Bader's charges by critic2 (210 atoms): 296 s on 32 vCPUs (AMD EPYC).", "single point in VASP (r²SCAN), 2 runs (210 to 211 atoms): 942 to 1,057 s each on 32 vCPUs (AMD EPYC)."]}